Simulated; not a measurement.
{"formula": "LiTlMoBr6", "space_group": "P-3", "property": "refractive index and optical absorption", "method": {"name": "r²SCAN+U+rVV10 by independent particles, moved to HSE06's gap, without excitons, local fields, phonons or spin–orbit coupling", "program": "dft", "known_error": "We have no test on magnets, and in our tests on 54 other crystals with direct gaps over 1.2 eV, it missed the refractive index measured below the gap by 3% on average."}, "notes": ["In a magnet one shift for all transitions is crude, and those within an ion's own shell, which colour many such crystals, are missing. With Tl, spin–orbit coupling could lower the edge by anything from almost nothing to about 1.2 eV, and no value from this spectrum is corrected for that. If p, d or f levels of Tl form a band edge, spin–orbit coupling mixes them, which can brighten a weak or forbidden transition, though not one that parity forbids.", "Spin–orbit coupling, which is left out, may change the gap and this spectrum.", "The onsets share the error of HSE06's gap. In our one test on a magnet of a 4d or 5d metal HSE06's gap was about 2 eV wider than the measured one, and in 44 magnetic insulators of 3d metals it missed by 0.7 eV on average.", "Coordinates of k are in the reciprocal axes of the conventional cell.", "The remaining notes are on the crystal's structure and ground state.", "r²SCAN+U+rVV10 can choose the wrong magnetic order, or give one to a crystal that really has none."], "caution": "The crystal's structure or ground state is in some doubt; see the notes after the results.", "values": {"refractive_index_at_long_wavelengths": 2.52, "electronic_permittivity": 6.36, "refractive_index_at_589_nm": 2.3, "refractive_index_at_589_nm_by_polarisation": {"across c": 2.41, "along c": 2.06}, "birefringence_at_long_wavelengths": 0.154, "birefringence_at_589_nm": 0.358, "abbe_number": null, "onset_of_direct_absorption_at_1_per_μm_eV": 0.94, "onset_above_band_gap_eV": 0.05, "onset_of_direct_absorption_at_10_per_μm_eV": 0.96, "direct_absorption_at_589_nm_per_μm": 7.5, "efficiency_of_an_ideal_solar_cell_0.5_μm_thick_by_direct_absorption_percent": 28.4}, "structure": {"cell": {"a": 6.848, "c": 12.887}, "sites": [["Li", "2d", "1/3", "2/3", 0.2501], ["Tl", "1a", 0, 0, 0], ["Tl", "1b", 0, 0, 0.5], ["Mo", "2d", "1/3", "2/3", 0.7359], ["Br", "6g", 0.0059, 0.3469, 0.6191], ["Br", "6g", 0.0092, 0.6262, 0.8509]], "relaxed_in": "r²SCAN+U+rVV10 (U = 2.7 eV on Mo)", "starting_structure": "a calculated one from the Alexandria database"}, "ground_state": {"method": "r²SCAN+U+rVV10", "program": "dft", "energy_above_hull_meV_per_atom": 60, "magnetic_order": "antiferromagnetic"}, "notes_on_the_results": {"notes": ["Every transition is moved up by 0.21 eV, which makes the least direct gap 0.94 eV, as in HSE06. The band gap in HSE06 is 0.88 eV, and without phonons nothing is absorbed between the two.", "The transition across r²SCAN+U+rVV10's least direct gap, at a point near k = (0.39, −0.34, 0.29), is weak: its Kane energy 2|p|²/m is 0.07 eV, as a mean over polarisations (0.05 across c and 0.11 along c). No transition at that point up to 3.0 eV higher has a mean Kane energy of 1 eV. But absorption is strong just above that gap, so the transition across the least direct gap doesn't describe the edge.", "Up to 8 eV, the mean ε₂, smoothed by 0.1 eV, has peaks of 4.9 at 1.0 eV, 4.0 at 5.2 eV and 5.4 at 5.8 eV.", "Light of 589 nm lies above the direct gap, so the index there is the real part of a complex one, which we haven't tested and which can change fast with the wavelength. The mean index doesn't rise from 656 nm to 486, where it is 2.15 and 2.05, so it has no Abbe number.", "Sunlight (AM1.5G) offers 52.1 mA/cm² above the band gap of 0.88 eV, of which a film 500 nm thick on a mirror, with no reflection at its front, absorbs 51.5 by direct transitions. With only the radiative loss of a perfect absorber with that gap, a film's efficiency would be 28.4%.", "The remaining notes are on the crystal's structure and ground state.", "The crystal's relaxation began in space group P-31c with 18 atoms in the primitive cell, and didn't keep that symmetry.", "Against the structure on which the magnetic orders were first compared, the lowest one's relaxation strains the crystal by up to 1.6% and shifts atoms by up to 0.24 Å.", "The gap in r²SCAN+U+rVV10 may be too narrow, but a U on Mo or W can also open a gap in a crystal that is really a metal."]}, "run_times": {"this_property": ["HSE06 single point with band energies (18 atoms, 18 k-points, bands at 13 k-points, spin-polarised): 1.8 min on 32 vCPUs (AMD EPYC).", "PBEsol+U single point (18 atoms, 9 k-points, spin-polarised): 21 s on 4 vCPUs (Intel Xeon).", "HSE06 single point (18 atoms, 18 k-points, spin-polarised): 35 s on 32 vCPUs (AMD EPYC).", "r²SCAN+U+rVV10 single point with independent-particle optics (18 atoms, 96 k-points, 175 bands, k·p interpolation between the k-points, spin-polarised): 3.4 min on 16 vCPUs (Intel Xeon).", "r²SCAN+U+rVV10 single point with independent-particle optics (18 atoms, 96 k-points, 1 k-point for the optics, 39 empty bands, spin-polarised): 3.2 min on 16 vCPUs (Intel Xeon).", "Together these used 3.0 vCPU-hours."]}}